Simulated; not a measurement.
{"material": "HfO2 with La on 6.25% of the cation sites and compensating vacancies on 1.56% of the O sites, as a (001) film at -1% biaxial strain", "series": ["Fluorite oxides with 2 La on cation sites and 1 anion vacancy, in a cell of 32 formula units, as a (001) film at -1% strain: the host changes", "HfO2 with 2 X on cation sites and 1 anion vacancy, in a cell of 32 formula units, as a (001) film at -1% strain: the element X changes", "HfO2 with 2 La on cation sites and 1 anion vacancy, in a cell of 32 formula units, as a (001) film: the strain changes"], "method": "Plane-wave PAW DFT in our DFT code, with static nuclei, in a neutral periodic cell of 32 formula units, Hf30La2O63. Structures were searched with the learned potential PET-MAD, which also proposed the steps, and relaxed on r²SCAN+rVV10's forces at the k-point (¼, ¼, ¼). Values in r²SCAN, PBEsol and LDA are each relaxed again in that functional, on its own lattice, and HSE06's are single points on the r²SCAN+rVV10 structures. Energies, gaps and charges are taken on four k-points that include Γ, after a search for lower electronic states, which also tries spin in the main method, and in the others if the gap is narrow. A gap is between the last filled and the first empty level there, a defect's included. The smooth cutoff is centred at 570 eV, or 510 eV in HSE06. The film is a bulk cell with no surfaces, whose plane is held at this strain from the same composition's stress-free polar phase (positive is tensile). It can stretch and shear out of that plane. The polar phase's long axis is a, its polar and spacer layers alternate along b, and its polar axis is c. Space groups are those of the pure oxides. The starting state was tested for a plateau by relaxing its atoms further, towards 0.001 eV/Å, and then its cell if they moved, and any fall of over 0.5 meV per formula unit was kept. The reversed states and any minimum on a route weren't tested so. The cations are in one fixed quasi-random arrangement. Coordinations are Hoppe's effective ones, with their weighted bond lengths. The dopants' and vacancies' sites aren't searched again in the reversed state, so it can differ in energy. Uniform reversal is a climbing elastic band on which the rows of anions along c are held in step, as is the ions' net shift along a and b. The atoms are otherwise free. A barrier is its top over the starting state. That top wasn't tested for a second unstable direction, so a lower way may lie beside it. The polarisation is half the charge that a reversal moves along c, by Berry phases. Those phases, and the images' and the reversed state's energies, are at (¼, ¼, ¼). The steepest slope is the field along c at which the band's own path would run downhill throughout. Nothing is relaxed in a field, so it only estimates the intrinsic coercive field. Real films switch by nuclei and moving walls, at lower fields. The free path holds no atoms, and its barrier depends on the cell's size. It was searched with PET-MAD, on which its way between the saddles rests. The other methods have only the saddle that is highest in the main one.", "known_errors": ["The checks against measurements give mean differences, for r²SCAN+rVV10 unless another method is named. Our marks were set beforehand. A value's is in brackets, and changes between compositions or stresses have to be within 50% of their size, with 80% going the right way.", "The polarisation by the tetragonal route, against spontaneous ones inferred from Y-doped HfO2 films: 12% off on 3 values (mark 20%). This met our marks.", "That polarisation, against √3 times the remanent one of (111) HfO2 films with Ce, Y or Zr: 2.1 times as large on 5 values (mark 20%); the changes are 46% off; 2 of 2 go the right way. This missed our marks. A remanent value counts only the part of a film that is polar and switches.", "The steepest slope of a uniform reversal's energy against its polarisation, on the route where it's least, against the coercive fields along c of (111) HfO2 films with Ce, Y or Zr: 7.7 times as large on 5 values (mark 50%). This missed our marks. Films switch by nuclei and moving walls.", "Barriers have no measured values. Other dopants weren't checked, nor the effects of vacancies or strain.", "VASP's r²SCAN+rVV10 differs by 4% on 22 barriers (of 74 meV per formula unit on average).", "In undoped crystals, on 24 barriers (of 106 meV per formula unit on average), the differences from the RPA are 5% for r²SCAN+rVV10, 7% for r²SCAN, 5% for PBEsol, 9% for LDA and 12% for HSE06.", "The free path is searched twice, the second time harder, and the lower sound one is kept. ", "Our DFT code warns that the Berry phases' mesh is coarse, but 2×2×4 k-points changed 15 polarisations by 0.3% at most.", "Another quasi-random arrangement of the dopants changed 48 uniform barriers by 11% on average, and 37 meV per formula unit at most."], "starting_state": {"r²SCAN+rVV10": {"a_b_c_A": [5.211, 4.993, 5.124], "angles_deg": [89.8, 89.9, 90.0], "volume_per_cation_site_A3": 33.33, "by_element": {"La": {"coordination": 6.5, "bond_A": 2.381, "bader_charge_e": 2.13}, "Hf": {"coordination": 6.7, "bond_A": 2.122, "bader_charge_e": 2.72}, "O": {"coordination": 3.3, "bond_A": 2.126, "bader_charge_e": -1.36}}, "mean_anion_shifts_from_fluorite_A": {"tetragonal_along_a": 0.341, "polar_along_c": 0.285, "antipolar_along_c": 0.287}, "mean_stress_in_the_plane_GPa": -4.5}, "gap_eV": {"r²SCAN+rVV10": 4.01, "HSE06": 5.08}}, "uniform_reversal": {"by the tetragonal structure": {"motion": "The threefold oxygens go back through their fluorite sites, and the same layers end polar.", "barrier_meV_per_formula_unit": {"r²SCAN+rVV10": 78.3, "r²SCAN": 75.0, "PBEsol": 68.6, "LDA": 68.2, "HSE06": 68.5}, "polarisation_uC_per_cm2": {"r²SCAN+rVV10": 50.3, "r²SCAN": 48.7, "PBEsol": 50.4, "LDA": 51.8}, "steepest_slope_as_a_field_there_and_back_MV_per_cm": {"r²SCAN+rVV10": [20.8, 8.9], "r²SCAN": [20.6, 8.7], "PBEsol": [19.8, 9.9]}, "reversed_state's_energy_meV_per_formula_unit": {"r²SCAN+rVV10": 50.3, "r²SCAN": 48.1, "PBEsol": 43.3, "LDA": 45.1}, "no_field": "In LDA the band takes another way, or is too irregular for one.", "r²SCAN+rVV10": {"tetragonal_minimum": "a distorted one, in which only 30% of the Hf and Zr that could have eight bonds keep them", "anions'_mean_travel_against_the_cations_A": 0.535, "effective_charge_of_an_anion_over_that_travel_e": -1.99, "images": {"charge_switched_uC_per_cm2": [0.0, 4.5, 9.8, 16.7, 24.2, 34.6, 44.5, 50.0, 58.3, 67.9, 76.0, 84.4, 92.1, 99.5, 100.5], "energy_meV_per_formula_unit": [0.0, 14.2, 34.2, 43.5, 51.7, 43.3, 32.5, 43.2, 57.9, 73.0, 78.2, 70.5, 59.0, 59.2, 50.3], "largest_force_left_eV_per_A": 0.06}}, "top": {"r²SCAN+rVV10": {"a_b_c_A": [5.211, 4.993, 5.139], "angles_deg": [90.8, 89.7, 90.0], "volume_per_cation_site_A3": 33.42, "by_element": {"La": {"coordination": 7.6, "bond_A": 2.403, "bader_charge_e": 2.14}, "Hf": {"coordination": 6.4, "bond_A": 2.118, "bader_charge_e": 2.73}, "O": {"coordination": 3.2, "bond_A": 2.126, "bader_charge_e": -1.37}}, "mean_anion_shifts_from_fluorite_A": {"tetragonal_along_a": 0.263, "polar_along_c": -0.111, "antipolar_along_c": -0.082}, "mean_stress_in_the_plane_GPa": -5.3}, "gap_eV": {"r²SCAN+rVV10": 4.64, "HSE06": 5.8}}}, "with the layers changing roles": {"motion": "The spacer layers turn polar as the polar ones turn into spacers. Halfway is the Pbcn structure, or the tetragonal one where the antipolar shift vanishes.", "barrier_meV_per_formula_unit": {"r²SCAN+rVV10": 78.3, "r²SCAN": 76.6, "PBEsol": 69.3, "LDA": 67.3, "HSE06": 69.9}, "polarisation_uC_per_cm2": {"r²SCAN+rVV10": 51.9, "r²SCAN": 49.8, "PBEsol": 50.4, "LDA": 52.2}, "steepest_slope_as_a_field_there_and_back_MV_per_cm": {"r²SCAN+rVV10": [14.9, 7.3], "r²SCAN": [14.5, 7.9], "PBEsol": [13.8, 7.8], "LDA": [14.1, 7.4]}, "reversed_state's_energy_meV_per_formula_unit": {"r²SCAN+rVV10": 37.2, "r²SCAN": 35.3, "PBEsol": 33.9, "LDA": 36.4}, "antipolar_shift_near_halfway_A": {"r²SCAN+rVV10": 0.06, "r²SCAN": 0.07, "PBEsol": 0.06, "LDA": 0.04}, "r²SCAN+rVV10": {"anions'_mean_travel_against_the_cations_A": 0.554, "effective_charge_of_an_anion_over_that_travel_e": -1.98, "images": {"charge_switched_uC_per_cm2": [0.0, 4.2, 8.5, 12.8, 17.7, 22.8, 28.6, 35.1, 41.6, 49.3, 57.2, 61.4, 68.9, 74.0, 78.8, 83.7, 88.5, 92.9, 96.4, 100.3, 103.9], "energy_meV_per_formula_unit": [0.0, 3.6, 13.0, 26.3, 41.0, 54.2, 64.8, 71.9, 75.2, 77.2, 78.0, 78.2, 75.7, 70.5, 63.3, 56.6, 50.8, 46.8, 43.1, 39.3, 37.2], "largest_force_left_eV_per_A": 0.08}}, "top": {"r²SCAN+rVV10": {"a_b_c_A": [5.211, 4.993, 5.125], "angles_deg": [90.1, 91.0, 90.0], "volume_per_cation_site_A3": 33.33, "by_element": {"La": {"coordination": 7.2, "bond_A": 2.384, "bader_charge_e": 2.13}, "Hf": {"coordination": 6.4, "bond_A": 2.12, "bader_charge_e": 2.73}, "O": {"coordination": 3.2, "bond_A": 2.128, "bader_charge_e": -1.37}}, "mean_anion_shifts_from_fluorite_A": {"tetragonal_along_a": 0.272, "polar_along_c": -0.038, "antipolar_along_c": 0.076}, "mean_stress_in_the_plane_GPa": -5.4}, "gap_eV": {"r²SCAN+rVV10": 4.2, "HSE06": 5.31}}}, "across the cation planes": {"motion": "The threefold oxygens go on through a plane of cations, by the Pbcm structure. That moves charge the opposite way to the other two routes.", "barrier_meV_per_formula_unit": {"r²SCAN+rVV10": 151.5, "r²SCAN": 160.8, "PBEsol": 151.4, "LDA": 151.6, "HSE06": 173.4}, "polarisation_uC_per_cm2": {"r²SCAN+rVV10": 65.7, "r²SCAN": 67.0, "PBEsol": 66.1, "LDA": 66.2}, "steepest_slope_as_a_field_there_and_back_MV_per_cm": {"r²SCAN+rVV10": [18.4, 17.4], "r²SCAN": [18.9, 18.0], "PBEsol": [18.4, 17.6], "LDA": [19.3, 18.5]}, "reversed_state's_energy_meV_per_formula_unit": {"r²SCAN+rVV10": 5.5, "r²SCAN": 5.7, "PBEsol": 4.8, "LDA": 4.6}, "r²SCAN+rVV10": {"anions'_mean_travel_against_the_cations_A": 0.688, "effective_charge_of_an_anion_over_that_travel_e": -2.02, "images": {"charge_switched_uC_per_cm2": [0.0, 7.3, 16.7, 29.5, 45.9, 64.3, 83.2, 99.9, 113.8, 124.3, 131.4], "energy_meV_per_formula_unit": [0.0, 10.3, 44.6, 89.3, 132.7, 151.4, 135.1, 94.3, 45.8, 14.2, 5.5], "largest_force_left_eV_per_A": 0.06}}, "top": {"r²SCAN+rVV10": {"a_b_c_A": [5.211, 4.993, 5.06], "angles_deg": [90.9, 89.9, 90.0], "volume_per_cation_site_A3": 32.91, "by_element": {"La": {"coordination": 6.5, "bond_A": 2.403, "bader_charge_e": 2.13}, "Hf": {"coordination": 6.1, "bond_A": 2.107, "bader_charge_e": 2.71}, "O": {"coordination": 3.0, "bond_A": 2.103, "bader_charge_e": -1.36}}, "mean_anion_shifts_from_fluorite_A": {"tetragonal_along_a": 0.354, "polar_along_c": 0.615, "antipolar_along_c": 0.613}, "mean_stress_in_the_plane_GPa": -3.4}, "gap_eV": {"r²SCAN+rVV10": 3.94, "HSE06": 4.99}}}}, "easiest_uniform_route": {"r²SCAN+rVV10": "by the tetragonal structure or with the layers changing roles (within 2 meV)", "r²SCAN": "by the tetragonal structure or with the layers changing roles (within 2 meV)", "PBEsol": "by the tetragonal structure or with the layers changing roles (within 2 meV)", "LDA": "with the layers changing roles or by the tetragonal structure (within 2 meV)", "HSE06": "by the tetragonal structure or with the layers changing roles (within 2 meV)"}, "lowest_free_path_found": {"search": "PET-MAD relaxed 14 paths, towards 3 reversed states. The one that was kept, by its r²SCAN+rVV10 top, began as the route across the cation planes, taken by single rows of oxygen. It has 10 high summits in PET-MAD, of which r²SCAN+rVV10 refined 1.", "barrier_meV_per_formula_unit": {"r²SCAN+rVV10": 39.5, "r²SCAN": 33.5, "PBEsol": 31.5, "LDA": 39.0, "HSE06": 33.0}, "PET-MAD": {"deepest_well_on_the_way_under_both_polar_states_meV_per_formula_unit": 22}, "r²SCAN+rVV10": {"barrier_eV_per_cell": 1.26, "barrier_over_the_lowest_uniform_one": 0.5, "rows_of_oxygen_at_the_top": {"under a fifth of the way": 4, "on their way": 4, "over four fifths of the way": 0}}, "top": {"r²SCAN+rVV10": {"a_b_c_A": [5.211, 4.993, 5.214], "angles_deg": [95.1, 90.1, 90.0], "volume_per_cation_site_A3": 33.78, "by_element": {"La": {"coordination": 6.0, "bond_A": 2.358, "bader_charge_e": 2.13}, "Hf": {"coordination": 6.5, "bond_A": 2.117, "bader_charge_e": 2.71}, "O": {"coordination": 3.3, "bond_A": 2.12, "bader_charge_e": -1.36}}, "mean_anion_shifts_from_fluorite_A": {"tetragonal_along_a": 0.303, "polar_along_c": 0.532, "antipolar_along_c": 0.531}, "mean_stress_in_the_plane_GPa": -4.0}, "gap_eV": {"r²SCAN+rVV10": 4.01, "HSE06": 5.06}}}, "changes": {"from": "HfO2 with La on 6.25% of the cation sites and compensating vacancies on 1.56% of the O sites, as a (001) film at 0% biaxial strain", "the barrier to uniform reversal by the tetragonal structure, in meV per formula unit": {"r²SCAN+rVV10": 6.6, "r²SCAN": 7.4, "PBEsol": 4.6, "LDA": 0.0, "HSE06": 5.2, "methods_agree_on_the_sign": "too close to tell"}, "the barrier to uniform reversal with the layers changing roles, in meV per formula unit": "Not compared, as the two cases' bands pass by different structures halfway.", "the barrier to uniform reversal across the cation planes, in meV per formula unit": {"r²SCAN+rVV10": -3.9, "r²SCAN": -6.1, "PBEsol": -3.9, "LDA": -1.3, "HSE06": -7.4, "methods_agree_on_the_sign": "too close to tell"}, "the barrier on the lowest free path found, in meV per formula unit": {"r²SCAN+rVV10": 1.3, "LDA": 0.3, "methods_agree_on_the_sign": "too close to tell among these, but there is no value in r²SCAN and PBEsol", "note": "The other case's record lists a doubt on this. The two paths lead to different reversed states, by different routes, which the methods can rank differently."}, "the polarisation that reverses by the tetragonal structure, in μC/cm²": {"r²SCAN+rVV10": 2.7, "r²SCAN": 3.0, "PBEsol": 2.6, "LDA": 1.9, "methods_agree_on_the_sign": "yes"}, "the polarisation that reverses across the cation planes, in μC/cm²": {"r²SCAN+rVV10": -0.8, "r²SCAN": -0.9, "PBEsol": -0.6, "LDA": -0.1, "methods_agree_on_the_sign": "too close to tell"}}, "r²SCAN+rVV10_structure_at_the_top_by_the_tetragonal_structure": {"cell_A": [[10.422, 0.0, 0.0], [0.0, 9.986, 0.0], [0.061, -0.144, 10.277]], "fractional_positions": {"La": "0.9950 0.9998 0.0216; 0.2580 0.4919 0.2653", "Hf": "0.9934 0.9990 0.5230; 0.0073 0.2433 0.2807; 0.0030 0.2539 0.7750; 0.9933 0.5119 0.0274; 0.9945 0.5021 0.5256; 0.0142 0.7473 0.2795; 0.0078 0.7462 0.7714; 0.2481 0.9959 0.2818; 0.2595 0.0093 0.7785; 0.2341 0.2501 0.0187; 0.2420 0.2482 0.5292; 0.2489 0.5080 0.7802; 0.2566 0.7655 0.0258; 0.2444 0.7415 0.5266; 0.5102 0.9942 0.0025; 0.4892 0.0051 0.5240; 0.5128 0.2541 0.2842; 0.4959 0.2618 0.7802; 0.5097 0.5102 0.0192; 0.4963 0.5025 0.5322; 0.5157 0.7420 0.2827; 0.5011 0.7458 0.7685; 0.7550 0.0077 0.2757; 0.7565 0.0121 0.7662; 0.7392 0.2534 0.0294; 0.7469 0.2476 0.5279; 0.7625 0.5058 0.2794; 0.7620 0.5066 0.7826; 0.7337 0.7531 0.0264; 0.7379 0.7423 0.5281", "O": "0.1519 0.1279 0.1592; 0.1036 0.1109 0.3984; 0.1495 0.1096 0.6437; 0.1192 0.1300 0.8864; 0.0888 0.3649 0.1318; 0.1443 0.3538 0.3978; 0.0908 0.3620 0.6354; 0.1524 0.3708 0.8851; 0.1452 0.6238 0.1193; 0.1050 0.6182 0.3989; 0.1470 0.6093 0.6400; 0.0987 0.6129 0.8817; 0.1197 0.8630 0.1544; 0.1634 0.8608 0.3928; 0.0829 0.8532 0.6251; 0.1576 0.8633 0.8808; 0.3599 0.2918 0.1623; 0.3540 0.1280 0.4026; 0.4001 0.1245 0.6650; 0.3620 0.1259 0.9198; 0.4112 0.3738 0.4081; 0.3443 0.3741 0.6532; 0.3971 0.3843 0.9070; 0.4040 0.6409 0.1367; 0.3730 0.6400 0.4054; 0.3919 0.6258 0.6508; 0.3550 0.6338 0.8943; 0.3461 0.9330 0.1141; 0.4153 0.8921 0.3665; 0.3364 0.8864 0.6268; 0.4022 0.8816 0.8737; 0.6224 0.1185 0.1362; 0.6039 0.1045 0.3861; 0.6469 0.1080 0.6277; 0.6073 0.1284 0.8799; 0.5926 0.3749 0.1437; 0.6621 0.3561 0.3836; 0.5936 0.3604 0.6396; 0.6487 0.3816 0.8957; 0.6522 0.6192 0.1512; 0.6122 0.6057 0.4028; 0.6439 0.6140 0.6553; 0.6048 0.6308 0.8985; 0.5797 0.8549 0.1249; 0.6704 0.8481 0.3701; 0.5808 0.8538 0.6211; 0.6480 0.8793 0.8842; 0.8732 0.1489 0.1541; 0.8552 0.1350 0.3981; 0.8990 0.1342 0.6441; 0.8490 0.1454 0.8871; 0.8376 0.3987 0.1253; 0.9060 0.3887 0.3822; 0.8427 0.3855 0.6379; 0.9063 0.3917 0.8823; 0.9000 0.6340 0.1636; 0.8602 0.6342 0.4103; 0.8918 0.6305 0.6574; 0.8530 0.6332 0.9132; 0.8273 0.8885 0.1260; 0.9193 0.9015 0.3572; 0.8295 0.8982 0.6028; 0.8929 0.8843 0.8481"}}, "run_times": ["tighter r²SCAN+rVV10 relaxations of the phases in our DFT code, 7 runs (95 atoms): 77 to 163 s each on 8 vCPUs (AMD EPYC 9755, Intel Xeon).", "one route's r²SCAN+rVV10 relaxations and elastic bands in our DFT code, with starts and steps from PET-MAD, 4 runs (95 atoms): 796 to 2,792 s each on 8 vCPUs (AMD EPYC 9755, Intel Xeon 6975P-C).", "a search for paths with PET-MAD, and its r²SCAN+rVV10 saddles in our DFT code, 2 runs (95 atoms): 1,673 to 1,841 s each on 16 vCPUs (Intel Xeon 6975P-C).", "r²SCAN+rVV10 single points in our DFT code, with a search for lower electronic states and Bader charges (95 atoms): 2,714 s on 8 vCPUs (AMD EPYC 9755).", "the phases, bands and saddle relaxed again in r²SCAN, in our DFT code, with steps from PET-MAD (95 atoms): 5,401 s on 8 vCPUs (AMD EPYC 9755).", "tighter r²SCAN relaxations of the phases in our DFT code (95 atoms): 465 s on 8 vCPUs (AMD EPYC 9755).", "r²SCAN single points in our DFT code, with a search for lower electronic states (95 atoms): 1,320 s on 8 vCPUs (AMD EPYC 9755).", "the phases, bands and saddle relaxed again in PBEsol, in our DFT code, with steps from PET-MAD (95 atoms): 3,469 s on 8 vCPUs (AMD EPYC 9755).", "tighter PBEsol relaxations of the phases in our DFT code (95 atoms): 294 s on 8 vCPUs (AMD EPYC 9755).", "PBEsol single points in our DFT code, with a search for lower electronic states (95 atoms): 269 s on 8 vCPUs (AMD EPYC 9755).", "the phases, bands and saddle relaxed again in LDA, in our DFT code, with steps from PET-MAD (95 atoms): 3,453 s on 8 vCPUs (AMD EPYC 9755).", "tighter LDA relaxations of the phases in our DFT code (95 atoms): 265 s on 8 vCPUs (AMD EPYC 9755).", "LDA single points in our DFT code, with a search for lower electronic states (95 atoms): 220 s on 8 vCPUs (AMD EPYC 9755).", "HSE06 single points in our DFT code, with a search for lower electronic states (95 atoms): 89 s on one H100.", "r²SCAN+rVV10 single points in our DFT code, with a search for lower electronic states and Berry phases (95 atoms): 4,080 s on 8 vCPUs (Intel Xeon 6975P-C).", "r²SCAN single points in our DFT code, with a search for lower electronic states and Berry phases (95 atoms): 3,514 s on 8 vCPUs (AMD EPYC 9755).", "PBEsol single points in our DFT code, with a search for lower electronic states and Berry phases (95 atoms): 1,203 s on 8 vCPUs (AMD EPYC 9755).", "LDA single points in our DFT code, with a search for lower electronic states and Berry phases (95 atoms): 763 s on 8 vCPUs (AMD EPYC 9755)."]}